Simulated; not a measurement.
{"material": "amorphous SiO₂/largely crystalline HfO₂ with an oxide layer of 75% Mg and 25% V", "family": "dipole layers between amorphous silica and largely crystalline hafnia", "design": {"dopant": "V", "codopant": "Mg", "share": 75}, "added_cations_1e14_per_cm2": {"Mg": 5.44, "V": 1.81}, "method": "Learned potentials made this structure. NEP89 quenched the two films, and PET-MAD relaxed them, and then, with every mass set to 25 u, melted the middle of the stack at 5000 K, held it at 3200 K for 4.5 ps, cooled it to 1400 K in 9 ps and then to 100 K, and relaxed it. r²SCAN at 500 eV (PAW, Γ point, dipole correction) then relaxed it for up to 12 steps, towards 0.12 eV/Å. Atoms tagged 0 stayed where the potentials put them, and those tagged 2 moved as one body. The undoped stacks' and crystalline oxides' values were calculated beforehand in the DFT code, with the same PAW files. A threshold shift is the vacuum step of a blank, which is the same stack with a layer of HfO₂, less this stack's.", "check_against_measurements": "This method missed its check: for six elements, differences between mean shifts were 0.32 V off, where 0.25 was allowed and predicting no change gives 0.44. That supports a large change's direction, and not its size. The other quantities are unchecked. No measured shift was compared for V.", "limits": "There is no silicon channel, gate metal or fixed charge, and the layer was put at the interface by hand. The potentials have no explicit long-range electrostatics. PET-MAD's energies favour large dipoles more than r²SCAN's do, so it probably exaggerates differences between layers. The slab's free faces can set its gap. The melt's height is fixed by an assumed volume for each oxide, which the added thickness mostly repeats.", "note": "This is one small glass. Its step scatters from glass to glass by 0.6 to 1.2 V, depending on the layer, so only the mean of many is a prediction. A state's shares are as the DFT code divides it among the atoms, and another division would give other shares.", "zero_of_the_shifts": "The blank only adds HfO₂ to HfO₂, which should shift nothing, yet its vacuum step lies 0.26 ± 0.05 V from that of the stack with no layer, for an unknown cause. So the zero of these shifts is unsure by about that much, and those from the blank were mostly more negative than the measured ones.", "threshold_shift_of_all_cells_V": {"mean": -0.298, "standard_error": 0.081, "cells": 127, "mean_from_the_stack_with_no_layer": -0.029}, "r2SCAN": {"vacuum_step_hafnia_less_silica_eV": -2.205, "slab_gap_eV": 1.167, "highest_filled_state_shares": {"O": 0.94, "Si": 0.04, "Hf": 0.0, "Mg": 0.02, "V": 0.0}, "lowest_empty_state_shares": {"O": 0.27, "Si": 0.0, "Hf": 0.03, "Mg": 0.0, "V": 0.71}, "threshold_shift_V": 0.787, "largest_force_left_eV_per_angstrom": 0.094, "dopants": {"Mg": {"effective_coordination_number": 4.16, "oxygen_bond_angstrom": 2.012, "share_of_its_oxygens_on_Si": 0.3, "share_of_its_oxygens_on_Hf": 0.78}, "V": {"effective_coordination_number": 4.06, "oxygen_bond_angstrom": 1.747, "share_of_its_oxygens_on_Si": 0.22, "share_of_its_oxygens_on_Hf": 0.78}}, "Si_O_Si_bridges": 41, "oxygens_on_one_Si": 14, "O_O_bonds": 0}, "structure_from_the_learned_potentials": {"cell_angstrom": [10.5, 10.5, 29.0], "elements": "O O O O O O Si O O O O O Si Si O O Si O O Si O O Si Si O O O Si O Si Si O O O O O Si O O O Si O O Si Si Si O Si Si Si Si Si O O Si Si O O O O O Si O O Si O O O O O O O Hf O Hf Hf O Hf Hf Hf O Hf O O O O O O O Hf Hf O Hf Hf O O O O Hf O O O Hf O O O O Hf O O O O O Hf O O O Hf Hf Hf O Hf O O O Hf Hf O O O O O O O O O O Hf Hf O O O Hf O Mg V Mg O O Mg O O O O Mg Mg O V O O Mg O O", "tags": "1101110100001111010000111111010101100110101000101111100111111001100000012111212122221221212121112122112121121112211121111222212211221222212111221111111111111111111", "positions_angstrom": [[9.085, 4.263, 10.897], [4.108, 10.042, 13.292], [5.738, 10.232, 6.525], [8.782, 7.358, 14.668], [4.142, 5.456, 11.056], [5.006, 1.41, 10.568], [6.43, 6.566, 7.753], [1.942, 3.942, 15.154], [1.25, 0.537, 7.638], [0.655, 1.933, 5.518], [3.642, 8.702, 6.963], [6.142, 5.999, 9.275], [5.898, 3.362, 12.965], [4.964, 6.586, 10.246], [10.052, 1.336, 9.335], [6.474, 9.961, 11.65], [0.728, 7.141, 8.154], [2.297, 1.795, 9.692], [9.621, 7.134, 5.607], [8.644, 1.46, 8.492], [10.139, 5.967, 7.911], [3.02, 0.403, 5.845], [3.691, 5.397, 12.615], [1.292, 1.038, 14.006], [8.1, 7.81, 11.964], [0.58, 2.411, 13.524], [10.449, 7.23, 12.56], [9.21, 0.048, 14.887], [0.461, 9.756, 5.412], [6.597, 8.457, 12.192], [0.999, 1.764, 8.674], [4.291, 6.417, 13.65], [2.16, 6.698, 7.502], [0.76, 7.115, 9.757], [7.734, 1.685, 11.372], [4.944, 6.432, 7.039], [1.363, 0.512, 6.021], [7.768, 2.69, 9.175], [9.222, 9.598, 13.539], [7.773, 0.113, 8.266], [3.639, 0.827, 9.875], [8.379, 9.39, 6.096], [6.683, 3.908, 14.315], [7.14, 9.61, 7.153], [4.124, 10.233, 6.902], [3.674, 7.267, 7.674], [3.212, 10.047, 10.787], [10.28, 2.947, 6.502], [1.478, 7.027, 13.179], [9.147, 8.024, 13.181], [2.826, 9.686, 12.298], [7.895, 3.227, 10.732], [2.042, 5.586, 12.645], [0.056, 8.493, 7.558], [9.87, 8.713, 6.106], [6.253, 1.039, 11.599], [1.565, 0.101, 12.733], [10.201, 4.924, 14.182], [4.347, 3.936, 13.185], [1.241, 7.201, 14.794], [2.741, 1.393, 14.672], [9.252, 5.818, 6.555], [8.962, 2.128, 7.04], [5.573, 7.587, 11.341], [0.461, 3.583, 14.644], [9.746, 4.379, 5.911], [3.961, 7.389, 9.269], [6.796, 8.162, 7.816], [7.65, 5.815, 6.96], [4.055, 0.388, 8.396], [0.745, 3.134, 7.818], [2.409, 8.162, 12.522], [5.175, 6.713, 22.058], [8.418, 5.113, 16.402], [3.485, 3.0, 15.919], [8.061, 3.079, 15.725], [5.174, 2.829, 23.531], [7.106, 8.558, 19.516], [3.424, 4.125, 23.161], [10.074, 6.196, 15.723], [1.675, 2.829, 23.533], [6.926, 9.376, 23.159], [10.425, 0.346, 21.773], [6.924, 2.875, 21.577], [3.73, 4.858, 18.92], [5.177, 8.081, 23.529], [5.174, 0.021, 23.583], [2.857, 2.276, 17.631], [3.422, 2.874, 21.576], [0.06, 8.314, 19.326], [3.424, 9.375, 23.159], [7.435, 2.248, 17.453], [6.922, 4.125, 23.161], [8.403, 5.782, 18.36], [3.716, 10.187, 18.567], [3.414, 7.14, 17.81], [3.424, 0.347, 21.769], [8.52, 9.763, 16.157], [8.672, 6.711, 22.059], [10.428, 8.125, 21.572], [1.627, 6.767, 19.803], [8.585, 1.659, 19.957], [10.425, 9.373, 23.16], [8.344, 1.398, 14.704], [3.426, 5.598, 21.772], [6.542, 4.829, 18.756], [5.198, 2.135, 19.626], [1.674, 6.711, 22.057], [1.558, 9.455, 20.114], [8.678, 6.95, 19.992], [4.648, 4.526, 16.463], [8.675, 8.08, 23.53], [8.674, 0.022, 23.588], [7.096, 2.947, 19.345], [0.311, 0.325, 15.097], [6.564, 3.875, 11.573], [10.425, 2.873, 21.579], [10.391, 2.554, 19.41], [6.944, 8.353, 15.693], [3.328, 2.912, 19.443], [1.754, 1.709, 19.97], [5.176, 1.462, 22.058], [3.426, 8.124, 21.574], [1.674, 5.271, 23.584], [5.174, 5.271, 23.586], [5.198, 6.138, 17.846], [1.674, 1.461, 22.06], [8.676, 2.83, 23.534], [5.178, 7.408, 19.732], [1.366, 4.142, 19.224], [8.671, 5.271, 23.587], [6.923, 5.597, 21.771], [5.716, 6.832, 16.022], [6.928, 8.126, 21.573], [1.674, 8.079, 23.528], [6.927, 0.349, 21.771], [1.675, 0.02, 23.586], [3.199, 8.535, 19.392], [10.423, 4.125, 23.163], [5.524, 9.702, 15.931], [8.994, 4.03, 19.124], [8.959, 9.41, 19.277], [8.676, 1.462, 22.062], [10.422, 5.597, 21.773], [1.728, 0.285, 18.346], [4.172, 10.473, 14.997], [2.247, 7.879, 16.367], [6.49, 8.431, 13.795], [6.662, 10.198, 18.601], [5.23, 0.489, 17.643], [3.003, 9.555, 15.656], [4.826, 1.472, 15.906], [5.777, 1.746, 13.006], [9.848, 7.003, 17.629], [8.549, 0.364, 18.005], [5.363, 5.402, 14.837], [10.426, 1.156, 18.091], [2.089, 5.565, 18.578], [1.358, 8.802, 17.823], [1.413, 5.711, 17.069], [10.116, 5.88, 10.685], [10.04, 3.097, 15.902], [7.076, 7.386, 17.87]]}, "structure_after_r2SCAN": {"cell_angstrom": [10.5, 10.5, 29.0], "elements": "O O O O O O Si O O O O O Si Si O O Si O O Si O O Si Si O O O Si O Si Si O O O O O Si O O O Si O O Si Si Si O Si Si Si Si Si O O Si Si O O O O O Si O O Si O O O O O O O Hf O Hf Hf O Hf Hf Hf O Hf O O O O O O O Hf Hf O Hf Hf O O O O Hf O O O Hf O O O O Hf O O O O O Hf O O O Hf Hf Hf O Hf O O O Hf Hf O O O O O O O O O O Hf Hf O O O Hf O Mg V Mg O O Mg O O O O Mg Mg O V O O Mg O O", "tags": "1101110100001111010000111111010101100110101000101111100111111001100000012111212122221221212121112122112121121112211121111222212211221222212111221111111111111111111", "positions_angstrom": [[9.042, 4.275, 10.893], [4.03, 10.044, 13.232], [5.738, 10.232, 6.525], [8.717, 7.406, 14.573], [4.114, 5.423, 11.012], [4.964, 1.463, 10.549], [6.43, 6.566, 7.753], [1.872, 3.987, 15.058], [1.25, 0.537, 7.638], [0.655, 1.933, 5.518], [3.642, 8.702, 6.963], [6.142, 5.999, 9.275], [5.824, 3.363, 12.906], [4.947, 6.565, 10.231], [10.05, 1.343, 9.336], [6.398, 9.974, 11.554], [0.728, 7.141, 8.154], [2.289, 1.821, 9.687], [9.621, 7.134, 5.607], [8.644, 1.46, 8.492], [10.139, 5.967, 7.911], [3.02, 0.403, 5.845], [3.612, 5.384, 12.554], [1.239, 1.085, 13.898], [8.042, 7.861, 11.884], [0.521, 2.456, 13.422], [10.38, 7.256, 12.475], [9.161, 0.099, 14.794], [0.461, 9.756, 5.412], [6.539, 8.486, 12.126], [0.999, 1.764, 8.674], [4.19, 6.412, 13.593], [2.16, 6.698, 7.502], [0.758, 7.106, 9.753], [7.699, 1.695, 11.37], [4.944, 6.432, 7.039], [1.363, 0.512, 6.021], [7.752, 2.685, 9.165], [9.178, 9.643, 13.451], [7.773, 0.113, 8.266], [3.62, 0.85, 9.851], [8.379, 9.39, 6.096], [6.612, 3.932, 14.241], [7.14, 9.61, 7.153], [4.124, 10.233, 6.902], [3.674, 7.267, 7.674], [3.186, 10.05, 10.725], [10.28, 2.947, 6.502], [1.41, 7.048, 13.081], [9.093, 8.071, 13.092], [2.762, 9.7, 12.223], [7.861, 3.231, 10.715], [1.965, 5.598, 12.558], [0.056, 8.493, 7.558], [9.87, 8.713, 6.106], [6.21, 1.057, 11.557], [1.504, 0.123, 12.641], [10.131, 4.962, 14.078], [4.269, 3.922, 13.133], [1.163, 7.248, 14.69], [2.692, 1.441, 14.554], [9.252, 5.818, 6.555], [8.962, 2.128, 7.04], [5.518, 7.563, 11.342], [0.397, 3.625, 14.545], [9.746, 4.379, 5.911], [3.961, 7.389, 9.269], [6.796, 8.162, 7.816], [7.65, 5.815, 6.96], [4.055, 0.388, 8.396], [0.745, 3.134, 7.818], [2.347, 8.174, 12.43], [5.082, 6.85, 21.944], [8.33, 5.168, 16.303], [3.436, 3.062, 15.796], [7.993, 3.128, 15.63], [5.082, 2.966, 23.418], [7.02, 8.654, 19.402], [3.332, 4.262, 23.048], [9.997, 6.231, 15.62], [1.582, 2.966, 23.42], [6.834, 9.513, 23.045], [10.332, 0.483, 21.659], [6.832, 3.012, 21.463], [3.634, 4.947, 18.804], [5.085, 8.218, 23.415], [5.082, 0.158, 23.47], [2.8, 2.364, 17.515], [3.33, 3.011, 21.463], [-0.034, 8.396, 19.214], [3.332, 9.512, 23.045], [7.346, 2.327, 17.355], [6.83, 4.262, 23.047], [8.31, 5.873, 18.248], [3.631, 10.288, 18.472], [3.319, 7.212, 17.708], [3.332, 0.484, 21.656], [8.469, 9.821, 16.064], [8.58, 6.848, 21.945], [10.336, 8.263, 21.459], [1.54, 6.859, 19.695], [8.495, 1.769, 19.85], [10.333, 9.51, 23.046], [8.294, 1.449, 14.617], [3.334, 5.735, 21.658], [6.448, 4.928, 18.656], [5.106, 2.243, 19.538], [1.582, 6.848, 21.943], [1.458, 9.553, 19.997], [8.587, 7.054, 19.875], [4.598, 4.581, 16.37], [8.583, 8.217, 23.416], [8.582, 0.159, 23.474], [7.001, 3.05, 19.236], [0.261, 0.383, 15.0], [6.509, 3.873, 11.526], [10.333, 3.01, 21.465], [10.298, 2.66, 19.293], [6.883, 8.418, 15.614], [3.234, 3.006, 19.324], [1.659, 1.815, 19.855], [5.084, 1.599, 21.945], [3.334, 8.261, 21.461], [1.582, 5.408, 23.47], [5.082, 5.408, 23.472], [5.103, 6.218, 17.734], [1.582, 1.598, 21.947], [8.584, 2.968, 23.42], [5.099, 7.513, 19.628], [1.265, 4.243, 19.094], [8.579, 5.408, 23.474], [6.831, 5.734, 21.658], [5.637, 6.902, 15.919], [6.836, 8.263, 21.46], [1.582, 8.217, 23.414], [6.835, 0.486, 21.657], [1.583, 0.158, 23.473], [3.098, 8.64, 19.276], [10.331, 4.262, 23.049], [5.462, 9.759, 15.853], [8.897, 4.136, 19.028], [8.882, 9.508, 19.167], [8.584, 1.6, 21.948], [10.33, 5.734, 21.66], [1.628, 0.381, 18.216], [4.107, 10.524, 14.924], [2.157, 7.947, 16.26], [6.429, 8.488, 13.725], [6.583, 10.299, 18.511], [5.152, 0.57, 17.549], [2.935, 9.634, 15.611], [4.768, 1.53, 15.818], [5.725, 1.745, 12.974], [9.787, 7.049, 17.52], [8.465, 0.462, 17.909], [5.34, 5.457, 14.748], [10.329, 1.266, 17.979], [2.003, 5.659, 18.456], [1.278, 8.884, 17.716], [1.355, 5.781, 16.933], [10.076, 5.886, 10.64], [9.974, 3.162, 15.812], [7.005, 7.489, 17.751]]}, "run_times": ["melt and quench of 2 cells with the learned potential PET-MAD, 64 runs (163 atoms): 3,228 to 6,364 s each on 4 vCPUs (AMD EPYC, Intel Xeon).", "r²SCAN relaxation, 128 runs (163 atoms): 107 to 753 s each on 16 vCPUs (AMD EPYC, Intel Xeon).", "HSE06 single point, 4 runs (163 atoms): 547 to 902 s each on 16 vCPUs (AMD EPYC, Intel Xeon)."]}